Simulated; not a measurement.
{"formula": "Cs2Cu2USe4", "space_group": "C2/m", "property": "altermagnetism and spin splitting", "method": {"name": "r²SCAN+rVV10", "program": "dft", "known_error": "Its classing of a given order agreed with a second analysis for all 137 antiferromagnets in our tests, so it is as sure as the calculated order and structure."}, "notes": ["The values leave out spin–orbit coupling.", "The remaining notes are on the crystal's structure and ground state.", "A partly filled 5f shell has several states in r²SCAN, and a calculation can end in one that is up to 0.1 eV per atom above the lowest, with another gap and another ranking of the magnetic orders.", "The moments on uranium are the spins alone, without the orbital moment, which opposes the spin and is usually as large or larger. The real moments on uranium, and their order, may be quite different, or they may vanish.", "r²SCAN puts the filled 5f levels of uranium too high and the empty ones too low, so the real gap may be much wider than r²SCAN's.", "r²SCAN+rVV10 can choose the wrong magnetic order, or give one to a crystal that really has none."], "structure": {"cell": {"a": 15.009, "b": 4.15, "c": 8.351, "beta": 108.12}, "sites": [["Cs", "4i", 0.1394, 0, 0.5602], ["Cu", "4i", 0.3216, 0, 0.0168], ["U", "2a", 0, 0, 0], ["Se", "4i", 0.1957, 0, 0.1551], ["Se", "4i", 0.4781, 0, 0.2234]], "relaxed_in": "r²SCAN+rVV10", "starting_structure": "a calculated one, made by putting other elements into a structure from the Materials Project or the Crystallography Open Database and relaxing it with the learned potential PET-OMat"}, "values": {"is_altermagnet": false, "largest_spin_moment_within_a_sphere_μB": 2.05}, "ground_state": {"method": "r²SCAN+rVV10", "program": "dft", "energy_above_hull_meV_per_atom": 0, "magnetic_order": "antiferromagnetic"}, "notes_on_the_results": {"notes": ["In the calculated order, spins are parallel out to 4.15 Å, and opposed in all of the U–U pairs at 7.79 Å and in none at 8.30 Å. The real crystal's pattern can be another.", "It isn't an altermagnet, since a translation takes one spin's atoms to the other's, which makes the two spins' bands the same at every k-point. None of the orders that were searched is one."]}}